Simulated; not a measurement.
{"formula": "CdPuF5", "space_group": "C2/c", "property": "magnetic ground state among collinear orders", "method": {"name": "r²SCAN+U (U = 1 eV on Pu)", "program": "dft", "known_error": "Our tests don't give its error for the magnetic order of a compound of Np or Pu, and it can choose the wrong order, or give one to a crystal that really has none."}, "notes": ["The moments are spins alone, and a site's is that within a sphere whose radius is about 0.4 of its atom's shortest bond.", "The values with spin–orbit coupling rest on a further run, with no atom moved and the spins started along c. All the others leave it out. A small change in an actinide's spin doesn't show that the coupling matters little.", "The moments on plutonium are the spins alone, without the orbital moment, which opposes the spin and is usually as large or larger. The real moments on plutonium, and their order, may be quite different, or they may vanish. With five 5f electrons plutonium's real moment is about 1 μB at most, and with six it is zero, so a larger spin here doesn't mean a larger real moment.", "With spin–orbit coupling a gap in r²SCAN+U is usually too narrow, so it needn't be nearer the real one than the gap without."], "caution": "Some of these results are doubtful; see the notes after them.", "values": {"magnetic_order": "ferromagnetic", "kind_of_order_is_decided_in_this_method": false, "net_moment_μB_per_formula_unit": 5.0, "magnetisation_T": 0.46, "site_moments_μB": {"Pu": 4.34}, "with_spin_orbit": {"sizes_of_spin_moments_μB": {"Pu": 4.2}, "net_spin_moment_μB_per_formula_unit": 4.86}, "without_it_on_the_same_k_points": {"sizes_of_spin_moments_μB": {"Pu": 4.34}, "net_spin_moment_μB_per_formula_unit": 5.0}, "list_of_orders": [{"order": "spins opposed in all of the Pu–Pu pairs at 4.09 Å and none at 5.67 Å", "energy_meV_per_magnetic_atom": -0.1}, {"order": "spins opposed in half of the Pu–Pu pairs at 4.09 Å and half at 5.67 Å", "energy_meV_per_magnetic_atom": 0.0}, {"order": "spins opposed in half of the Pu–Pu pairs at 4.09 Å and none at 5.67 Å", "energy_meV_per_magnetic_atom": 0.0}, {"order": "parallel spins", "energy_meV_per_magnetic_atom": 0}]}, "structure": {"cell": {"a": 9.643, "b": 7.142, "c": 8.073, "beta": 114.33}, "sites": [["Cd", "4a", 0, 0, 0], ["Pu", "4e", 0, 0.4559, 0.25], ["F", "4e", 0, 0.123, 0.25], ["F", "8f", 0.0081, 0.319, 0.97], ["F", "8f", 0.2464, 0.0237, 0.6291]], "relaxed_in": "r²SCAN+U (U = 1 eV on Pu)", "starting_structure": "a calculated one from the Alexandria database"}, "ground_state": {"method": "r²SCAN+U", "program": "dft", "energy_above_hull_meV_per_atom": 127}, "notes_on_the_results": {"notes": ["By their coarse meshes of k-points, the list's energies can be several meV off.", "The lowest orders that were compared lie within 1 meV per magnetic atom of each other, so in this method the crystal would order only below about 10 K, if at all, unless other pairs of spins couple more strongly.", "The magnetic order is undecided, since the lowest states are too close to rank with confidence. One of them has opposed spins and no net moment, and the values are for another.", "This is the lowest state found from ten collinear starts. The list's distances and energies, per Pu, are from rougher runs with fewer k-points, on the structure relaxed from parallel spins. The differences below zero are too small for those runs to tell, and the lowest had no final run. The gap depends on the order: in r²SCAN+U and on the same k-points, another state, with opposed spins and no net moment, has a gap that is 0.11 eV wider. The list leaves out further states, from 0.0 up.", "The electrons with a U may settle in several states, and this is the lowest that a search found in this cell."]}}